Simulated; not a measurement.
{"formula": "Bi12SiO20", "space_group": "I23", "property": "the gap in a hybrid that is tuned to an exact condition in this crystal", "method": {"name": "an optimally tuned hybrid, starting from the crystal as relaxed in r²SCAN", "program": "Our DFT code; Quantum ESPRESSO 7.5 and the patched development version 8.0dev_s227 for the tuning; Wannier90 4.0.3", "run_in": "an optimally tuned hybrid with spin–orbit coupling", "in_general": "It is a PBE-based variant of Wing et al.'s hybrid (arXiv:2012.03278). Exact exchange has a share 1/ε∞ at long range. At short range it is tuned until removing an electron from a valence Wannier function costs its level's depth. Elements beyond Ni bring spin–orbit coupling. On 16 simple solids' measured cells, ours missed measured gaps by 0.13 eV on average, 0.4 at worst, allowing for omitted zero-point motion. Quantum ESPRESSO gives the energies, Wannier90 the function, pydefect the images' term and our DFT code the bands. Our own scripts find the share and the function's level and spread, and take spin–orbit coupling and off-mesh edges from a simpler hybrid.", "caveats": ["With r²SCAN's permittivity in place of a hybrid's, this version's gaps lay 0.1 eV under the published method's on average in 16 solids, and 0.3 eV under at most."]}, "notes": ["The crystal as relaxed in r²SCAN was calculated, with no atom moved, in a hybrid based on PBE whose share of exact exchange changes smoothly with the distance between electrons, from one value to another, and is half-way at 1.3 Å. That distance, set by a range parameter of 0.2 per bohr, is held fixed. Quantum ESPRESSO and Wannier90 tuned the share, and our DFT code gave the bands.", "None of the solids behind this hybrid's stated error has an element beyond Ba, so its error here may be larger."], "caution": "Some of these results are doubtful; see the notes after them.", "structure": {"cell": {"a": 10.147}, "sites": [["Bi", "24f", 0.0162, 0.1759, 0.3178], ["Si", "2a", 0, 0, 0], ["O", "8c", 0.1972, 0.1972, 0.1972], ["O", "8c", 0.4061, 0.4061, 0.4061], ["O", "24f", 0.0136, 0.3667, 0.7503]], "relaxed_in": "r²SCAN", "starting_structure": "a measured one from the Crystallography Open Database"}, "values": {"band_gap_by_the_optimally_tuned_hybrid_in_eV": 3.59, "excess_of_the_least_direct_gap_over_the_band_gap_by_the_optimally_tuned_hybrid_in_eV": 0.26, "tuned_share_of_exact_exchange_at_short_range_in_%": 24.1, "spread_of_the_Wannier_function_that_it's_tuned_on_in_Å²": 1.49}, "notes_on_the_results": {"notes": ["At long range the share is 17.7%, the inverse of the electronic permittivity, which by perturbation theory in r²SCAN is 5.65.", "The share at short range was tuned on a Wannier function of the topmost isolated valence bands (59 per formula unit), the one whose mean level was highest in a first trial. Its centre is at O, and its spread is 1.49 Å². The functions were made from r²SCAN's bands, with a GGA's pseudopotentials, remade without their model core charges. The share is tuned on the valence bands above a separation of 0.5 eV, and with another choice of bands the share, and so the gap, may be appreciably different.", "In exact theory, taking an electron out of the highest filled level costs just that level's depth. A solid's bands are too spread out to show whether a hybrid obeys this, so it is asked of the function. In a cell of 33 atoms, with 0.46 eV added for the hole's periodic images, taking the electron out cost 0.04 eV more than the depth at a share of 23%, and 0.12 eV less than the depth at a share of 27%. A straight line through those gives the tuned share, 24.1%. An error of a tenth in the images' term would move that by 1.1 points.", "Band gap in the tuned hybrid, with spin–orbit coupling: 3.59 eV, indirect, from a point near k = (0.03, 0.03, 0) to a point near k = (0.66, 0, 0). The least direct gap is 3.85 eV, at a point near k = (0.6, 0, 0). Without the coupling the band gap is 3.97 eV. The change that the coupling makes was found on a coarser k-mesh. Here k is in the reciprocal axes of the conventional cell."], "on_the_method": {"caveats": ["The functions were made from r²SCAN's bands, with a GGA's pseudopotentials, remade without their model core charges. The share is tuned on the valence bands above a separation of 0.5 eV, and with another choice of bands the share, and so the gap, may be appreciably different."]}}, "run_times": {"this_calculation": ["Our DFT code, r²SCAN DFPT permittivity and Born charges with their ground state (33 atoms, 3×3×3 k-mesh, 4×4×4 k-mesh for the field's response in a reduced basis): 5.5 min on 16 vCPUs (Intel Xeon).", "pydefect, image-charge correction: 2 s on 4 vCPUs (AMD EPYC).", "Our DFT code, PBE-based global hybrid single point with band energies, 2 runs (33 atoms): 4.4 min (2×2×2 k-mesh, bands at 2 k-points) and 5.4 min (3×3×3 k-mesh, bands at 4 k-points) on 16 vCPUs (Intel Xeon).", "Our DFT code, range-separated hybrid single point, 2 runs (33 atoms): 74 s (2×2×2 k-mesh) and 2.0 min (3×3×3 k-mesh) on 16 vCPUs (Intel Xeon).", "Our DFT code, r²SCAN+SOC single point with band energies (33 atoms, 3×3×3 k-mesh, with a search for the band edges over many further k-points): 15 min on 16 vCPUs (AMD EPYC).", "Our DFT code, PBE-based global hybrid+SOC single point with band energies (33 atoms, 2×2×2 k-mesh, bands at 3 k-points): 12 min on 32 vCPUs (Intel Xeon)."]}}